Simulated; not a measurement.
{"formula": "TlAu(IO3)4", "space_group": "C2", "property": "relaxed structure and formation energy", "method": {"name": "r²SCAN", "program": "our DFT code", "known_error": "On oxides and halides in our tests, it missed measured formation enthalpies by 0.07 eV per atom and volumes by 1% on average. Its competing phases and elements may have used any of our builds. Put on one zero, their energies agreed within 0.13 meV per atom in nine of ten, but about one magnetic run in fifty ended in another state."}, "notes": ["A learned potential took the relaxation's first steps, and DFT finished it. No distortion of lower symmetry was looked for, except any that an order of spins or orbitals brings, so the crystal may be unstable against one.", "The values with spin–orbit coupling rest on a further run, with no atom moved. All the others leave it out. In our tests on six compounds, our DFT code and VASP differed by 0.01 eV per atom on average in the coupling's effect on the formation energy.", "The hull is built from a list of measured and predicted phases of these elements, in the same method. Most of those were relaxed by a learned potential and then loosely by DFT, which in a few left the potential's cell as it was.", "In our tests the cohesive energies of 22 transition metals missed by 0.4 eV per atom on average, and a compound carries its elements' errors in proportion.", "Without spin–orbit coupling, which lowers free atoms of Tl, Pb, Bi and Po, the cohesive energy is too high.", "A label such as I1 counts that element's sites, in the structure's order.", "The formation energy is relative to hcp Tl, fcc Au, solid I₂ and O₂ molecules.", "Our list of phases has no other structure of this formula, so none was compared.", "In our tests on compounds of Rh, Ir, Pd, Pt or Au with oxygen or a halogen, the gap in r²SCAN was typically 30 to 50% narrower than HSE06's, which may itself be too wide."], "structure": {"cell": {"a": 13.696, "b": 5.499, "c": 8.434, "beta": 109.26}, "sites": [["Tl", "2a", 0, -0.0046, 0], ["Au", "2b", 0, 0.1844, 0.5], ["I", "4c", 0.1525, 0.4906, 0.3427], ["I", "4c", 0.1794, 0.4434, 0.8323], ["O", "4c", 0.0271, 0.5733, 0.2014], ["O", "4c", 0.1028, 0.1651, 0.7291], ["O", "4c", 0.1159, 0.1808, 0.406], ["O", "4c", 0.153, 0.6536, 0.5283], ["O", "4c", 0.201, 0.8526, 0.1956], ["O", "4c", 0.2007, 0.3199, 0.0394]], "relaxed_in": "r²SCAN", "before_relaxation": {"source": "a guess, made by putting other elements into another crystal's structure, and relaxing or resizing it with learned potentials", "space_group": "C2", "cell": {"a": 13.647, "b": 5.594, "c": 8.275, "beta": 109.15}, "sites": [["Tl", "2a", 0, 0, 0], ["Au", "2b", 0, 0.187, 0.5], ["I", "4c", 0.1564, 0.4948, 0.3483], ["I", "4c", 0.1794, 0.4425, 0.838], ["O", "4c", 0.0303, 0.5734, 0.2005], ["O", "4c", 0.1007, 0.1672, 0.7355], ["O", "4c", 0.1188, 0.1846, 0.4101], ["O", "4c", 0.1533, 0.6536, 0.5393], ["O", "4c", 0.201, 0.8472, 0.1943], ["O", "4c", 0.203, 0.3139, 0.0507]]}}, "values": {"formation_energy_eV_per_atom": -0.329, "energy_above_hull_meV_per_atom": 0, "cohesive_energy_eV_per_atom": 2.81, "band_gap_eV": 2.22, "gap_is_direct": false, "least_direct_gap_eV": 2.26, "density_g_per_cm3": 6.1, "volume_Å3_per_atom": 16.66, "magnetic_order": "none", "formation_energy_with_spin_orbit_eV_per_atom": -0.31, "band_gap_with_spin_orbit_eV": 2.26, "least_direct_gap_with_spin_orbit_eV": 2.29, "dimensions_of_bonding": 3, "is_polar": true, "nearest_neighbours_Å": {"I–O": 1.8, "Au–O": 1.98, "Tl–O": 2.81}, "neighbours": {"Tl": "8 O (4 at 2.81 to 2.83 and 4 at 3.19 to 3.20 Å) [2 more O at 3.42 Å]", "Au": "4 O (2 at 1.98 and 2 at 1.99 Å) [AuO₄ square]", "I1 and I2": "3 O at 1.80 to 1.90 Å [IO₃ trigonal pyramid]", "O1 and O5": "1 I at 1.80 Å and 1 Tl at 2.81 to 2.83 Å (I–O–Tl 121 to 127°)", "O2": "1 I at 1.90 Å, 1 Au at 1.98 Å (I–O–Au 121°) and 1 Tl at 3.19 Å", "O3": "1 I at 1.90 Å and 1 Au at 1.99 Å (I–O–Au 115°)", "O4": "1 I at 1.80 Å", "O6": "1 I at 1.81 Å and 1 Tl at 3.20 Å (I–O–Tl 104°)"}, "lowest_mixture_of_other_formulas": [{"formula": "Tl2Au(IO3)5", "space_group": "Cmc2_1", "share_of_atoms": 0.639, "formation_energy_eV_per_atom": -0.386, "structure_is_by_analogy": true}, {"formula": "I2O5", "space_group": "P2_1/c", "share_of_atoms": 0.194, "formation_energy_eV_per_atom": -0.221, "structure_is_from": "the Materials Project"}, {"formula": "AuO(IO3)", "space_group": "Pnma", "share_of_atoms": 0.167, "formation_energy_eV_per_atom": -0.19, "structure_is_by_analogy": true}], "energy_above_that_mixture_meV_per_atom": -7}, "notes_on_the_results": {"notes": ["Through its 8 O, Tl shares edges with 2 I, and corners with 2 Au and 4 I. Through its 4 O, Au shares corners with 2 Tl and 4 I. Through its 3 O, I1 shares corners with 1 Tl and 1 Au. Through its 3 O, I2 shares an edge with 1 Tl, and corners with 1 Tl and 1 Au.", "The relaxed crystal is itself among the listed phases, one built by analogy with a form of RbAuI₄O₁₂.", "No moments survive from a start with parallel spins.", "The band gap is indirect, from the zone-boundary point k = (1, 0, 0) to the zone-boundary point k = (1, 0, −0.5). The least direct gap lies at the zone-boundary point k = (1, 0, 0). Here k is in the reciprocal axes of the conventional cell."]}, "run_times": {"relaxation_and_ground_state": ["The learned potential PET-MAD, first guess at the structure, which DFT may not use (18 atoms): 13 s on 4 vCPUs (AMD EPYC).", "Our DFT code, r²SCAN single point, 2 runs (18 atoms): 12 s (30 k-points) and 49 s (36 k-points, spin-polarised) on 4 vCPUs (Intel Xeon).", "Our DFT code, r²SCAN relaxation, 2 runs (18 atoms): 13 s (135 k-points, 2 steps) and 29 s (36 k-points, 12 steps) on 16 vCPUs.", "Our DFT code, r²SCAN single point with band energies (18 atoms, 36 k-points, bands at 87 k-points): 13 s on 16 vCPUs (AMD EPYC).", "Our DFT code, r²SCAN single point with band energies, 2 runs (18 atoms, 36 k-points): 19 s (bands at 25 k-points) and 35 s (bands at 15 k-points) on 4 vCPUs (Intel Xeon).", "Our DFT code, r²SCAN+SOC single point with band energies (18 atoms, 30 k-points, bands at 11 k-points): 16 s on 16 vCPUs (AMD EPYC).", "Together these used 27 vCPU-minutes."]}}